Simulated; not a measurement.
{"formula": "Sr2Mn(CO3)F5", "space_group": "P2_1/c", "property": "band gap", "method": {"name": "HSE06, without phonons or spin–orbit coupling", "program": "dft", "known_error": "In our tests on 44 magnetic insulators of 3d metals, HSE06 missed the measured gap, mostly an edge of absorption, by 0.7 eV on average, and was usually too wide."}, "notes": ["The least direct gap is taken within one spin.", "HSE06's band edges were sought on its k-mesh, at points where the ground state's bands lie at or near their edges, and where its own levels pointed to a narrower gap. So a place that symmetry doesn't fix is usually taken from those bands, and is only rough.", "Excitations within a partly filled d shell can absorb light far below this gap.", "Coordinates of k are in the reciprocal axes of the conventional cell.", "The remaining notes are on the crystal's structure and ground state.", "r²SCAN+U can choose the wrong magnetic order, or give one to a crystal that really has none."], "caution": "The crystal's structure or ground state is in some doubt; see the notes after the results.", "values": {"band_gap_eV": 3.36, "gap_type": "indirect", "valence_top_at": "Γ", "conduction_bottom_at": "zone-boundary point k = (0.5, 0, 0)", "least_direct_gap_eV": 3.44, "least_direct_gap_at": "near k = (0.28, 0, 0.12)", "sizes_of_the_largest_moments_within_atomic_spheres_μB": {"Mn": 3.33}}, "structure": {"cell": {"a": 5.539, "b": 8.881, "c": 13.715, "beta": 106.89}, "sites": [["Sr", "4e", 0.1965, 0.1441, 0.4118], ["Sr", "4e", 0.1929, 0.6097, 0.4031], ["Mn", "4e", 0.3094, 0.1249, 0.6705], ["C", "4e", 0.3184, 0.621, 0.64], ["O", "4e", 0.0862, 0.62, 0.5864], ["O", "4e", 0.3631, 0.6233, 0.7387], ["O", "4e", 0.495, 0.6197, 0.598], ["F", "4e", 0.0156, 0.6276, 0.9296], ["F", "4e", 0.1653, 0.5537, 0.2281], ["F", "4e", 0.1902, 0.2171, 0.2348], ["F", "4e", 0.3921, 0.2136, 0.0732], ["F", "4e", 0.4128, 0.5133, 0.084]], "relaxed_in": "r²SCAN+U (U = 1.7 eV on Mn)", "starting_structure": "a calculated one from the Materials Project"}, "ground_state": {"method": "r²SCAN+U", "program": "dft", "energy_above_hull_meV_per_atom": 10, "band_gap_eV": 1.61, "magnetic_order": "ferromagnetic", "kind_of_order_is_decided_in_this_method": false}, "notes_on_the_results": {"notes": ["Both edges belong to the majority spin.", "The remaining notes are on the crystal's structure and ground state.", "The magnetic order is undecided, since the lowest states are too close to rank with confidence.", "The gap depends on the order: in r²SCAN+U and on the same k-points, another state, with opposed spins and no net moment, has a gap that is 0.11 eV wider."]}, "run_times": {"this_property": ["HSE06 single point with band energies (48 atoms, 16 k-points, bands at 5 k-points, spin-polarised): 81 s on 32 vCPUs (AMD EPYC)."]}}